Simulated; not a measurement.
{"title": "Surface group's replacement, on amorphous Si₃N₄ with 4.3 NH₂ and 4.3 NH per nm²: N₂H₄ replaces a surface NH₂ with NHNH₂, releasing NH₃", "sort": "surface group's replacement", "process": "Steps of this sort occur in a surface's treatment before or during atomic layer deposition. These molecules and this surface are one of many combinations that were calculated for comparison, and need not be a working process.", "equation": "NH₂* + N₂H₄ → NHNH₂* + NH₃", "notation": "A star marks what is bound to the surface.", "surface": "amorphous Si₃N₄ with 4.3 NH₂ and 4.3 NH per nm²", "molecules": ["N₂H₄, hydrazine", "NH₃, ammonia"], "series": [{"series": "on several surfaces: N₂H₄ replaces a surface NH₂ with NHNH₂, releasing NH₃", "what_changes": "the surface", "here": "amorphous Si₃N₄ with 4.3 NH₂ and 4.3 NH per nm²"}, {"series": "on amorphous Si₃N₄ with 4.3 NH₂ and 4.3 NH per nm²: HY replaces a surface NH₂ with Y, releasing NH₃", "what_changes": "the molecule HY", "here": "N₂H₄"}], "method": {"slab": "The slab was cut from a glass that learned NEP potentials quenched from the melt, and that r²SCAN+rVV10 relaxed to zero stress. Its lower part is held, and the cut bonds there are capped with H. The learned PET-MAD-S 1.6 annealed both the glass and the slab's top, and r²SCAN+rVV10 then chose among several forms. This is one patch of 1.2 nm² of one glass, whose sites differ from each other and from other patches'. Its top has tetrahedra that share an edge, which may be unusually reactive. For this record DFT relaxed all but the 39 held atoms of the slab's 105 (Si₃₁N₄₆H₂₈), in a periodic cell of 10.73 by 10.87 Å at 87° (1.16 nm²) that is 22.5 Å high. Any DFT that went into making the slab beforehand, as for its lattice constants, was done in our DFT code, another plane-wave PAW code.", "dft": "Plane-wave PAW DFT in VASP 6.6.1, with a cutoff of 500 eV, the Γ point alone, Gaussian smearing of 0.01 eV and a dipole correction. Each gas is one molecule in a box, at the same cutoff. The PAW datasets are VASP's H_GW, N_GW_new and Si, whose projectors are applied in real space on slabs. Structures were converged on r²SCAN+rVV10's own forces, to 0.03 eV/Å unless a doubt says otherwise, by our optimiser, in which a learned potential only chooses the next point, or for some of this step's minima by a preconditioned L-BFGS on DFT's forces alone. Each energy is then a single point from a fresh start, with its total moment held at a whole number. Where a closed shell on a slab had orbitals that polarise easily, or a narrow gap, a start with opposed moments was tried too, and a triplet if that won, if the gap was narrow or, in r²SCAN+rVV10, if one atom had filled and empty levels close together. A molecule with a small gap was tried at other total moments. Other methods began from r²SCAN+rVV10's moments, and on a slab kept an open shell's total. The lowest state is given, and that search can miss a lower one. The values in HSE06-D3(BJ), rev-vdW-DF2 and RPBE are such single points on r²SCAN+rVV10's structures, and not those methods' own minima or saddles. RPBE has no dispersion term, so can put a state that dispersion binds, as it does a large adsorbed molecule, far too high. Short launches in RPBE start each run, seed its spins, and print the charges of r²SCAN+rVV10's orbitals, which they then hold still. Their energies and forces, of which VASP can warn, aren't used.", "search": "Paths were searched with the potential PET-MAD (PET-MAD-S 1.6, learned from r²SCAN without spin), with D3(BJ) added. From 5 choices of reacting atoms it relaxed 224 poses with the bonds half made, tried to climb from 32 of them to saddles, and drove the bonds from 20 other starts, and found 47 paths, repeats included. The choices were of these sorts: in place of an NH₂ bonded to one Si, with the molecule's hydrogen going straight to the NH₂; in place of an NH₂ bonded to one Si, with the molecule's proton passed on by an NH₂ bonded to one Si. A second learned potential made 181 further searches for saddles and relaxed 200 poses of the adsorbed gas. The path that is given began as the second potential's proposal. 8 of the lowest paths were then tried in DFT. The record gives one that runs downhill from the gas if there is one, and otherwise the lowest, preferring those without side reactions. Each saddle has a negative curvature in DFT, and was followed down on both sides. A lower path, or another reaction altogether, may exist. Any barrier between the gas and the path's start wasn't searched for in DFT.", "zero_point_terms": "They are harmonic, from the vibrations of 17 atoms at and around the reacting bonds, with all the others held. Each is for r²SCAN+rVV10's own states, and needn't suit a method whose value is between others. DFT's are from central differences of 0.03 Å, which soften the turning of an X–H, so that a free H₂'s or HF's reads up to about 200i cm⁻¹. "}, "known_errors": ["This sort of step hasn't been checked against measurements. Where 17 of our saddles' energies from the gas were set against experiments, mostly for small molecules on silicon and metals, r²SCAN+rVV10 was off by 0.38 eV on average (70% of their mean size), and too low in 16. On the same structures the error was 0.30 eV (55%) in rev-vdW-DF2, 0.28 eV (51%) in RPBE. These checks, and any counts of repeated searches, are from calculations in our DFT code, another code. On our DFT code's structures for 81 cases, VASP's barriers and energies differed from that code's by a mean 0.016 eV in r²SCAN+rVV10 (1.4% of their mean size), by 0.009 eV or less in HSE06-D3(BJ) and RPBE (under 1%), and by 0.031 eV in rev-vdW-DF2 (3%). In the 38 quickest of 64 cases that were repeated whole, r²SCAN+rVV10's values differed by a median 0.013 eV (1%). But three of those searches ended with another path or site, and had values up to fourfold, or 1.5 eV, apart.", "In 97 random steps of this kind, searched with one potential, a second search with twice the tries found a path more than 0.1 eV lower, or one with no barrier, in 16, where barriers averaged 0.9 eV. Three slower ones hadn't ended, and neither search can find a mechanism that wasn't among its routes.", "In our DFT code, a finer k-mesh moved barriers and reaction energies by under 0.01 eV on average (under 1%), and by 0.17 eV at most.", "Energies are electronic ones, extrapolated to no smearing, with no zero-point, thermal or entropy terms and no spin–orbit coupling. They hold for this slab and coverage, and the slab's size wasn't varied for this case."], "doubts": ["Some of these results are doubtful; see the notes after them."], "reacting_bonds": {"site_and_mechanism": "in place of an NH₂ bonded to one Si, with the molecule's proton passed on by an NH₂ bonded to one Si", "bonds_to_form": ["Si71–N106", "H108–N91", "H93–N103"], "bonds_to_break": ["N106–H108", "N91–H93"], "bonds_free_to_break_or_stay": ["Si71–N103"]}, "outcome": "Two saddles were found on the path.", "values": [{"quantity": "barrier", "definition": "The energy of saddle 1 less that of the adsorbed complex. It's the path's largest rise from a minimum to a later saddle. The path itself starts 0.34 eV above the latter, and no barrier between those two was calculated.", "eV": {"r²SCAN+rVV10": 1.8, "HSE06-D3(BJ)": 1.82, "rev-vdW-DF2": 1.7, "RPBE": 1.84}, "agreement": "The slab's 3 methods with dispersion span 0.12 eV, or 7% of r²SCAN+rVV10's value.", "zero_point_term_to_add_eV": {"r²SCAN+rVV10": -0.02}}, {"quantity": "saddle's energy from the gas", "definition": "The energy of saddle 1 less that of the reactants apart. It's negative where the saddle lies below the gas's level.", "eV": {"r²SCAN+rVV10": 0.91, "HSE06-D3(BJ)": 0.98, "rev-vdW-DF2": 0.87, "RPBE": 1.8}, "agreement": "The slab's 3 methods with dispersion agree on the sign, and span 0.11 eV, or 12% of r²SCAN+rVV10's value. RPBE, without dispersion, has the same sign as r²SCAN+rVV10.", "zero_point_term_to_add_eV": {"r²SCAN+rVV10": 0.09}}, {"quantity": "reverse barrier", "definition": "The energy of saddle 1 less that of the path's end. It's the largest such rise on the way back from the path's end.", "eV": {"r²SCAN+rVV10": 1.39, "HSE06-D3(BJ)": 1.48, "rev-vdW-DF2": 1.34, "RPBE": 1.84}, "agreement": "The slab's 3 methods with dispersion span 0.14 eV, or 10% of r²SCAN+rVV10's value.", "zero_point_term_to_add_eV": {"r²SCAN+rVV10": 0.06}}, {"quantity": "adsorption energy", "definition": "The energy of the adsorbed complex less that of the reactants apart. It's negative where the gas binds, before it reacts. Places near the reacting sites were searched, and DFT also began from the lowest pose of a separate search over the whole face.", "eV": {"r²SCAN+rVV10": -0.89, "HSE06-D3(BJ)": -0.84, "rev-vdW-DF2": -0.83, "RPBE": -0.04}, "agreement": "The slab's 3 methods with dispersion agree on the sign, and span 0.06 eV, or 7% of r²SCAN+rVV10's value. RPBE, without dispersion, has the same sign as r²SCAN+rVV10.", "zero_point_term_to_add_eV": {"r²SCAN+rVV10": 0.11}}, {"quantity": "reaction energy", "definition": "The energy of the products apart less that of the reactants apart. It's negative where the step releases energy. The surface after was relaxed from this path's end, and may not be in its lowest form.", "eV": {"r²SCAN+rVV10": -0.13, "HSE06-D3(BJ)": -0.11, "rev-vdW-DF2": -0.13, "RPBE": 0.04}, "agreement": "The slab's 3 methods with dispersion agree on the sign, and span 0.02 eV, or 15% of r²SCAN+rVV10's value. RPBE, without dispersion, has the opposite sign to r²SCAN+rVV10.", "zero_point_term_to_add_eV": {"r²SCAN+rVV10": -0.04}}, {"quantity": "reaction energy before anything leaves", "definition": "The energy of the path's end less that of the reactants apart.", "eV": {"r²SCAN+rVV10": -0.48, "HSE06-D3(BJ)": -0.49, "rev-vdW-DF2": -0.47, "RPBE": -0.04}, "agreement": "The slab's 3 methods with dispersion agree on the sign, and span 0.02 eV, or 4% of r²SCAN+rVV10's value. RPBE, without dispersion, has the same sign as r²SCAN+rVV10.", "zero_point_term_to_add_eV": {"r²SCAN+rVV10": 0.03}}, {"quantity": "desorption energy of what leaves", "definition": "The energy of the products apart less that of the path's end. It includes the surface's relaxation afterwards, and no barrier to it was searched for.", "eV": {"r²SCAN+rVV10": 0.35, "HSE06-D3(BJ)": 0.38, "rev-vdW-DF2": 0.34, "RPBE": 0.08}, "agreement": "The slab's 3 methods with dispersion agree on the sign, and span 0.04 eV, or 11% of r²SCAN+rVV10's value. RPBE, without dispersion, has the same sign as r²SCAN+rVV10.", "zero_point_term_to_add_eV": {"r²SCAN+rVV10": -0.08}}], "rate_constants": {"about": "log₁₀ of rates in s⁻¹ over one saddle at one site, by harmonic transition-state theory. Each takes its method's energies, and r²SCAN+rVV10's quantum vibrations of the atoms that the zero-point terms cover, with those under 50 cm⁻¹ raised to that. The spread is that of the methods with dispersion. It isn't the whole error, since tunnelling, other paths, anharmonic motion and the other atoms' entropy are left out. None is given where a barrier is too low for the theory, or from a molecule that the method binds by under 3kT. They haven't been checked against measurements, and aren't rates of growth or etching.", "tables": [{"of": "From the gas over saddle 1. It's for a free site and an ideal gas at 1 Torr, and holds while adsorbed molecules mostly desorb again. None is given where they would mostly fill the site.", "rates": [{"celsius": 100, "log10_per_second": {"r²SCAN+rVV10": -13.0, "HSE06-D3(BJ)": -14.1, "rev-vdW-DF2": -12.6, "RPBE": -25.1}, "spread_in_decades": 1.5}, {"celsius": 200, "log10_per_second": {"r²SCAN+rVV10": -10.3, "HSE06-D3(BJ)": -11.1, "rev-vdW-DF2": -9.9, "RPBE": -19.7}, "spread_in_decades": 1.2}, {"celsius": 300, "log10_per_second": {"r²SCAN+rVV10": -8.4, "HSE06-D3(BJ)": -9.1, "rev-vdW-DF2": -8.1, "RPBE": -16.2}, "spread_in_decades": 1.0}, {"celsius": 400, "log10_per_second": {"r²SCAN+rVV10": -7.1, "HSE06-D3(BJ)": -7.7, "rev-vdW-DF2": -6.9, "RPBE": -13.8}, "spread_in_decades": 0.8}]}, {"of": "From the adsorbed complex over saddle 1. The molecule can desorb instead, so this doesn't rank gases by how readily they react. ", "rates": [{"celsius": 100, "log10_per_second": {"r²SCAN+rVV10": -11.7, "HSE06-D3(BJ)": -11.9, "rev-vdW-DF2": -10.2, "RPBE": null}, "spread_in_decades": 1.7}, {"celsius": 200, "log10_per_second": {"r²SCAN+rVV10": -6.6, "HSE06-D3(BJ)": -6.8, "rev-vdW-DF2": -5.5, "RPBE": null}, "spread_in_decades": 1.3}, {"celsius": 300, "log10_per_second": {"r²SCAN+rVV10": -3.3, "HSE06-D3(BJ)": -3.4, "rev-vdW-DF2": -2.4, "RPBE": null}, "spread_in_decades": 1.0}, {"celsius": 400, "log10_per_second": {"r²SCAN+rVV10": -1.0, "HSE06-D3(BJ)": -1.1, "rev-vdW-DF2": -0.2, "RPBE": null}, "spread_in_decades": 0.9}]}, {"of": "Backwards from the path's end over saddle 1. The molecule can desorb instead, so this doesn't rank gases by how readily they react.", "rates": [{"celsius": 100, "log10_per_second": {"r²SCAN+rVV10": -8.5, "HSE06-D3(BJ)": -9.6, "rev-vdW-DF2": -7.8, "RPBE": null}, "spread_in_decades": 1.8}, {"celsius": 200, "log10_per_second": {"r²SCAN+rVV10": -4.5, "HSE06-D3(BJ)": -5.4, "rev-vdW-DF2": -4.0, "RPBE": null}, "spread_in_decades": 1.4}, {"celsius": 300, "log10_per_second": {"r²SCAN+rVV10": -1.9, "HSE06-D3(BJ)": -2.7, "rev-vdW-DF2": -1.5, "RPBE": null}, "spread_in_decades": 1.2}, {"celsius": 400, "log10_per_second": {"r²SCAN+rVV10": -0.1, "HSE06-D3(BJ)": -0.8, "rev-vdW-DF2": 0.2, "RPBE": null}, "spread_in_decades": 1.0}]}]}, "notes": ["A separate search over sites and conformers found no product of this equation alone that lies more than 0.05 eV below this path's.", "The first search's path had its top at +0.91 eV from the reactants apart in r²SCAN+rVV10, and a saddle at which none of the step's bonds was clearly changing. So the search was repeated from another seed. That gave a path whose saddles and end reach +0.96 eV, and whose last energy, with any further reactions, is -0.13 eV. It was less sound or not clearly better, so this record gives the first. The first's last energy is -0.13 eV.", "HSE06-D3(BJ)'s exact exchange is on VASP's coarser grid (PRECFOCK = Fast). "], "states": {"about": "All of these are r²SCAN+rVV10's, unless a key names another method. An atom's number is its place in the cell, and a bonded neighbour is any atom within about 1.3 times the sum of the covalent radii, which at a saddle can be a mere contact. Energies count from the surface before the step, with any arriving gas far away. An imaginary wavenumber is from DFT's curvature along a direction that the optimiser's model gave, so its size is roughly a lower limit. Stiff vibrations are the harmonic ones above 1300 cm⁻¹, of the atoms around the reacting bonds alone. A slab's gap and edges are those of the whole thin slab at its k-points, surface states and underside included, so they aren't the material's own. Where a molecule has no bound empty level, its LUMO is a state of its box. The dipole is the whole cell's, and is positive where its positive end is on top. Bader's charges are left out where their basins were doubtful, and on a slab with covalent bonds between like atoms, where their signs can mislead. Hirshfeld's are on another scale, and are usually several times smaller. ", "in_order": [{"state": "the surface before the step", "is": "a minimum", "lengths_Å": {"H93–N103": 2.34, "N91–H93": 1.02, "Si71–N103": 1.73}, "stiff_vibrations_per_cm": [1569, 1589, 3446, 3479, 3520, 3559], "bonded_neighbours_Å": {"Si71": "N66 1.73, N103 1.73, N70 1.79, N58 1.79", "N91": "H92 1.02, H93 1.02, Si61 1.74", "H93": "N91 1.02", "N103": "H105 1.01, H104 1.01, Si71 1.73"}, "hirshfeld_charges_e": {"Si71": 0.47, "N91": -0.29, "H93": 0.09, "N103": -0.29}, "gap_eV": {"r²SCAN+rVV10": 3.74, "HSE06-D3(BJ)": 4.34}, "band_edges_from_the_vacuum_eV": {"r²SCAN+rVV10": {"highest_filled": -4.51, "lowest_empty": -0.78}, "HSE06-D3(BJ)": {"highest_filled": -5.17, "lowest_empty": -0.83}}, "dipole_e_Å": 0.49}, {"state": "the arriving gas", "is": "a molecule of N₂H₄", "lengths_Å": {"N106–H108": 1.02}, "stiff_vibrations_per_cm": [1328, 1666, 1680, 3418, 3430, 3524, 3530], "bonded_neighbours_Å": {"N106": "H109 1.01, H108 1.02, N107 1.43", "H108": "N106 1.02"}, "hirshfeld_charges_e": {"N106": -0.2, "H108": 0.1}, "homo_lumo_gap_eV": {"r²SCAN+rVV10": 5.76, "HSE06-D3(BJ)": 6.31}}, {"state": "the adsorbed complex", "is": "a minimum off the path, the lowest that was found with the gas whole, which may lie at another site", "energy_eV": -0.89, "lengths_Å": {"N106–H108": 1.02, "N106–Si69": 2.05, "H109–N67": 1.99}, "bonded_neighbours_Å": {"N67": "H88 1.01, Si60 1.73, Si52 1.76", "Si69": "N72 1.75, N70 1.78, N57 1.83, N50 1.84, N106 2.05, Si59 2.46", "N106": "H108 1.02, H109 1.03, N107 1.44, Si69 2.05", "H108": "N106 1.02", "H109": "N106 1.03"}, "hirshfeld_charges_e": {"N67": -0.3, "Si69": 0.41, "N106": -0.08, "H108": 0.13, "H109": 0.09}, "gap_eV": {"r²SCAN+rVV10": 3.5, "HSE06-D3(BJ)": 4.05}, "dipole_e_Å": 0.63, "other_bonds_since_the_reactants": "Si69–N106 formed"}, {"state": "the path's start", "is": "a minimum", "energy_eV": -0.55, "lengths_Å": {"Si71–N106": 4.82, "H108–N91": 3.82, "H93–N103": 2.04, "N106–H108": 1.01, "N91–H93": 1.02, "Si71–N103": 1.73}}, {"state": "saddle 1", "is": "a saddle", "energy_eV": 0.91, "lengths_Å": {"Si71–N106": 2.06, "H108–N91": 1.75, "H93–N103": 1.03, "N106–H108": 1.07, "N91–H93": 2.3, "Si71–N103": 1.9}, "angles_deg": {"H108–N106–Si71": 97, "N103–Si71–N106": 76, "N106–H108–N91": 154, "H93–N91–H108": 65, "N91–H93–N103": 133, "Si71–N103–H93": 104}, "bonded_neighbours_Å": {"Si71": "N70 1.79, N58 1.82, N66 1.82, N103 1.90, N106 2.06", "N91": "H92 1.02, Si61 1.68", "H93": "N103 1.03", "N103": "H104 1.01, H105 1.03, H93 1.03, Si71 1.90", "N106": "H109 1.02, H108 1.07, N107 1.44, Si71 2.06", "H108": "N106 1.07"}, "hirshfeld_charges_e": {"Si71": 0.48, "N91": -0.41, "H93": 0.12, "N103": -0.15, "N106": -0.09, "H108": 0.07}, "gap_eV": {"r²SCAN+rVV10": 3.55, "HSE06-D3(BJ)": 4.07}, "dipole_e_Å": 0.63}, {"state": "intermediate 1", "is": "a minimum", "energy_eV": 0.0, "lengths_Å": {"Si71–N106": 1.8, "H108–N91": 1.02, "H93–N103": 1.03, "N106–H108": 2.11, "N91–H93": 3.69, "Si71–N103": 1.98}}, {"state": "saddle 2", "is": "a saddle", "energy_eV": 0.14, "lengths_Å": {"Si71–N106": 1.75, "H108–N91": 1.01, "H93–N103": 1.01, "N106–H108": 2.83, "N91–H93": 5.05, "Si71–N103": 2.49}, "angles_deg": {"H108–N106–Si71": 111, "N103–Si71–N106": 78, "N106–H108–N91": 92, "H93–N91–H108": 97, "N91–H93–N103": 82, "Si71–N103–H93": 123}, "bonded_neighbours_Å": {"Si71": "N106 1.75, N66 1.77, N70 1.78, N58 1.92", "N91": "H108 1.01, H92 1.02, Si61 1.74", "H93": "N103 1.01", "N103": "H104 1.01, H93 1.01, H105 1.02", "N106": "H109 1.01, N107 1.43, Si71 1.75", "H108": "N91 1.01"}, "hirshfeld_charges_e": {"Si71": 0.48, "N91": -0.28, "H93": 0.1, "N103": -0.23, "N106": -0.2, "H108": 0.09}, "gap_eV": {"r²SCAN+rVV10": 3.74, "HSE06-D3(BJ)": 4.36}, "dipole_e_Å": 0.45}, {"state": "the path's end", "is": "a minimum", "energy_eV": -0.48, "lengths_Å": {"Si71–N106": 1.73, "H108–N91": 1.01, "H93–N103": 1.01, "N106–H108": 3.0, "N91–H93": 5.81, "Si71–N103": 4.32}, "bonded_neighbours_Å": {"Si71": "N106 1.73, N66 1.74, N70 1.78, N58 1.80", "N91": "H108 1.01, H92 1.02, Si61 1.73", "H93": "N103 1.01", "N103": "H93 1.01, H104 1.02, H105 1.03", "N106": "H109 1.02, N107 1.43, Si71 1.73", "H108": "N91 1.01"}, "hirshfeld_charges_e": {"Si71": 0.47, "N91": -0.28, "H93": 0.1, "N103": -0.26, "N106": -0.2, "H108": 0.09}, "gap_eV": {"r²SCAN+rVV10": 3.74, "HSE06-D3(BJ)": 4.26}, "dipole_e_Å": 0.59}, {"state": "the surface after the step", "is": "a minimum", "lengths_Å": {"Si71–N106": 1.73, "H108–N91": 1.01, "N106–H108": 3.03}, "bonded_neighbours_Å": {"Si71": "N106 1.73, N66 1.73, N70 1.78, N58 1.80", "N91": "H108 1.01, H92 1.02, Si61 1.74", "N106": "H109 1.02, N107 1.44, Si71 1.73", "H108": "N91 1.01"}, "hirshfeld_charges_e": {"Si71": 0.47, "N91": -0.28, "N106": -0.2, "H108": 0.1}, "gap_eV": {"r²SCAN+rVV10": 3.85, "HSE06-D3(BJ)": 4.45}, "band_edges_from_the_vacuum_eV": {"r²SCAN+rVV10": {"highest_filled": -4.54, "lowest_empty": -0.69}, "HSE06-D3(BJ)": {"highest_filled": -5.19, "lowest_empty": -0.75}}, "dipole_e_Å": 0.46}, {"state": "the leaving gas", "is": "a molecule of NH₃", "lengths_Å": {"H93–N103": 1.01}, "stiff_vibrations_per_cm": [1664, 1666, 3449, 3571, 3574], "bonded_neighbours_Å": {"H93": "N103 1.01", "N103": "H105 1.01, H104 1.01, H93 1.01"}, "hirshfeld_charges_e": {"H93": 0.1, "N103": -0.3}, "homo_lumo_gap_eV": {"r²SCAN+rVV10": 6.2, "HSE06-D3(BJ)": 6.75}}]}, "structures": {"about": "Positions in Å of the reacting groups and the atoms that hold them, with the vacuum along +z. The slab is periodic in its plane, so two bonded atoms may be printed a cell apart. The minima and saddles are r²SCAN+rVV10's.", "the path's start": "N58 -0.28 1.33 12.31; Si61 -1.29 2.76 12.29; N66 2.20 2.67 12.58; N70 2.32 -0.04 13.33; Si71 1.26 1.38 13.26; N91 -1.69 3.14 13.95; H92 -1.58 4.14 14.11; H93 -1.03 2.69 14.57; N103 0.78 1.79 14.87; H104 1.58 1.89 15.49; H105 0.14 1.12 15.31; N106 -2.59 -0.36 15.57; N107 -1.20 -0.42 15.94; H108 -3.04 0.33 16.15; H109 -3.06 -1.26 15.69; H110 -0.72 -0.94 15.20; H111 -1.08 -0.96 16.80", "saddle 1": "N58 -0.27 1.39 12.22; Si61 -1.30 2.79 12.39; N66 2.15 2.66 12.55; N70 2.30 -0.05 13.39; Si71 1.17 1.34 13.33; N91 -1.51 2.90 14.05; H92 -1.62 3.83 14.45; H93 0.59 2.93 15.00; N103 1.37 2.27 14.98; H104 2.22 2.82 15.00; H105 1.28 1.61 15.77; N106 -0.27 0.50 14.56; N107 0.10 0.05 15.88; H108 -0.91 1.35 14.60; H109 -0.73 -0.26 14.05; H110 0.51 -0.88 15.71; H111 -0.75 -0.11 16.41", "saddle 2": "N58 -0.26 1.39 12.25; Si61 -1.30 2.78 12.25; N66 2.17 2.68 12.59; N70 2.35 -0.07 13.34; Si71 1.30 1.36 13.38; N91 -1.71 3.31 13.86; H92 -0.87 3.64 14.33; H93 2.99 2.82 15.62; N103 2.90 1.89 15.21; H104 3.82 1.52 14.99; H105 2.44 1.27 15.89; N106 0.28 1.21 14.79; N107 0.70 0.45 15.93; H108 -2.15 2.62 14.47; H109 -0.63 0.92 14.47; H110 0.57 -0.54 15.71; H111 0.08 0.68 16.70", "the path's end": "N58 -0.28 1.36 12.25; Si61 -1.31 2.79 12.26; N66 2.20 2.69 12.61; N70 2.32 -0.03 13.32; Si71 1.23 1.38 13.22; N91 -1.69 3.30 13.87; H92 -0.83 3.58 14.35; H93 3.84 3.93 16.39; N103 4.12 3.05 15.97; H104 4.67 2.57 16.68; H105 3.26 2.49 15.85; N106 0.61 1.59 14.82; N107 1.56 1.35 15.87; H108 -2.18 2.64 14.46; H109 -0.24 1.04 14.94; H110 1.79 0.36 15.91; H111 1.14 1.63 16.75"}, "notes_on_the_results": {"doubts": ["At saddle 1 none of the step's own bonds is clearly forming or breaking: each is either well beyond a bond's length or little changed by the unstable mode, in which H104 moves most. So it's either a very loose saddle or that of another motion on the way, such as a group's turning. Values that rest on it are this path's, and a better path may lie lower."]}, "run_times": ["search for the step's paths with the learned potential PET-MAD and D3(BJ), 2 runs (111 atoms): 4,992 to 6,072 s each on 16 vCPUs (AMD EPYC, Intel Xeon).", "first guesses at the step's saddles with the learned potential PET-MAD and D3(BJ), 2 runs (111 atoms): 375 to 1,024 s each on 16 vCPUs (AMD EPYC).", "searches for saddles and their ends with a learned potential, and not DFT, 6 runs (111 atoms): 28 to 231 s each on one shared H100.", "turning groups about their bonds, with no energies, 2 runs: 3 to 4 s each on 4 vCPUs (Intel Xeon).", "relaxations with a learned potential, and not DFT, 3 runs (107 to 111 atoms): 26 to 61 s each on one shared H100.", "checks of the proposed structures with the learned potential PET-MAD and D3(BJ), 3 runs (111 atoms): 102 to 689 s each on 8 vCPUs (AMD EPYC, Intel Xeon).", "r²SCAN+rVV10 relaxation in VASP, with the learned potential PET-MAD choosing the steps, 25 runs (105 to 111 atoms): 156 to 1,671 s each on 32 vCPUs (AMD EPYC, Intel Xeon).", "r²SCAN+rVV10 single point in VASP, after a rough start in RPBE, 37 runs (105 to 111 atoms): 152 to 883 s each on 32 vCPUs (AMD EPYC, Intel Xeon).", "r²SCAN+rVV10 relaxation of a molecule in VASP, with the learned potential PET-MAD choosing the steps, 3 runs (4 to 6 atoms): 82 to 188 s each on 8 vCPUs (AMD EPYC, Intel Xeon).", "r²SCAN+rVV10 single point of a molecule in VASP, after a rough start in RPBE, 3 runs (4 to 6 atoms): 81 to 118 s each on 8 vCPUs (AMD EPYC, Intel Xeon).", "r²SCAN+rVV10 search for saddles and their ends in VASP, with the learned potential PET-MAD choosing the steps, 4 runs (111 atoms): 2,135 to 6,025 s each on 32 vCPUs (AMD EPYC, Intel Xeon).", "r²SCAN+rVV10 relaxation in VASP, by a preconditioned L-BFGS, 2 runs (111 atoms): 561 to 686 s each on 32 vCPUs (AMD EPYC).", "search for the lowest product with the learned potential PET-MAD and D3(BJ) (111 atoms): 482 s on 16 vCPUs (Intel Xeon).", "rev-vdW-DF2 single point of a molecule in VASP, after a rough start in RPBE, 3 runs (4 to 6 atoms): 33 to 43 s each on 8 vCPUs (AMD EPYC, Intel Xeon).", "RPBE single point of a molecule in VASP, after a rough start in RPBE, 3 runs (4 to 6 atoms): 18 to 24 s each on 8 vCPUs (AMD EPYC, Intel Xeon).", "HSE06-D3(BJ) single point of a molecule in VASP, after a rough start in RPBE, 3 runs (4 to 6 atoms): 26 to 35 s each on 8 vCPUs (AMD EPYC, Intel Xeon).", "rev-vdW-DF2 single point in VASP, after a rough start in RPBE, 12 runs (105 to 111 atoms): 100 to 207 s each on 16 vCPUs (AMD EPYC, Intel Xeon).", "RPBE single point in VASP, after a rough start in RPBE, 12 runs (105 to 111 atoms): 79 to 192 s each on 16 vCPUs (AMD EPYC, Intel Xeon).", "HSE06-D3(BJ) single point in VASP, after a rough start in RPBE, 12 runs (105 to 111 atoms): 161 to 872 s each on 32 vCPUs (AMD EPYC, Intel Xeon).", "r²SCAN+rVV10 force constants by finite differences in VASP, 12 runs (105 to 111 atoms): 2,098 to 5,473 s each on 32 vCPUs (AMD EPYC, Intel Xeon).", "r²SCAN+rVV10 force constants by finite differences in VASP, 3 runs (4 to 6 atoms): 525 to 969 s each on 8 vCPUs (AMD EPYC, Intel Xeon)."]}